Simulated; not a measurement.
{"formula": "Zr2Si2TeS", "space_group": "P4mm", "property": "optical response and colour of a metal", "method": {"name": "r²SCAN", "program": "dft", "known_error": "In our tests on 21 metals, its reflectance near 633 nm missed the measured one by 4 percentage points in the median, but by 19 to 28 in copper, TiN and AuAl₂, and in an earlier test by 38 in VN."}, "notes": ["The spectrum is that of independent particles, without local fields or spin–orbit coupling. The free electrons' damping isn't calculated, but taken as 0.1 eV. The transitions between bands are smeared by 0.1 eV, and their lifetimes, which would smooth peaks and dips, are left out.", "A reflectance is a flat surface's at normal incidence, and the colour is that of its mirror reflection in daylight. They and ε are means over polarisations. The film is free-standing and has that mean ε, and the sunlight is AM1.5G. The sphere is far smaller than the wavelength, and a value for a range is a mean over photon energy. The dip is the lowest clear local minimum from 390 to 750 nm, and its place is only rough.", "The lowest plasmon is taken as the first energy at which ε₁ rises through zero with an ε₂ under 2, or under 5 if that zero is sharp. The strongest peak of energy loss can lie far higher. Over 8 eV ε₁ often grazes zero, so the plasmon can be many eV wide, and another zero could have counted. Its energy hasn't been tested against measurement."], "values": {"unscreened_plasma_energy_of_free_electrons_eV": 2.36, "least_unscreened_plasma_energy_over_polarisations_eV": 0.54, "polarisation_of_plasmon_and_onset": "across c", "lowest_plasmon_eV": 18.67, "interband_onset_eV": null, "reflectance_percent": {"450 nm": 42, "550 nm": 40, "633 nm": 41, "650 nm": 41}, "permittivity_at_633_nm": {"ε1": 9.1, "ε2": 13}, "dip_in_reflectance": {"wavelength_nm": 420, "reflectance_percent": 39}, "interband_ε2": {"0.5 eV": 65, "0.75 eV": 39, "1 eV": 18, "1.25 eV": 12, "1.5 eV": 12, "2 eV": 13, "3 eV": 12, "5 eV": 13}, "colour_CIELAB": {"L*": 70, "a*": 0, "b*": -1, "C*": 1}, "sunlight_absorbed_by_an_opaque_piece_percent": 54, "daylight_through_a_10_nm_film_percent": 34, "width_of_hyperbolic_range_eV": 0.0, "absorption_of_a_small_sphere_in_water_um2_per_um3": {"400 to 700 nm": 11, "700 to 1350 nm": 6.8}, "mean_interband_ε2_from_800_to_2500_nm": 25}, "structure": {"cell": {"a": 3.589, "c": 9.279}, "sites": [["Zr", "1a", 0, 0, 0], ["Zr", "1b", 0.5, 0.5, 0.4658], ["Si", "2c", 0.5, 0, 0.236], ["Te", "1a", 0, 0, 0.6211], ["S", "1b", 0.5, 0.5, 0.907]], "relaxed_in": "r²SCAN", "starting_structure": "a calculated one from the Open Quantum Materials Database"}, "ground_state": {"method": "r²SCAN", "program": "dft", "energy_above_hull_meV_per_atom": 35, "magnetic_order": "none"}, "notes_on_the_results": {"notes": ["The free electrons' plasma energy is 2.36 eV (2.9 across c and 0.5 along c). The plasmon is given for light polarised across c, where the crystal conducts best. That polarisation's ε₁ first rises through zero at 0.25 eV, but with an ε₂ of 73 that is too damped to count as a plasmon. The lowest zero that is sharp, or has little loss, is the plasmon at 18.67 eV.", "Up to 8 eV, the mean ε₂ of the transitions between bands has local peaks of 68 at 0.5 eV and 14 at 3.9 eV. For light polarised across c, the ε₂ of the transitions between bands is already over 1 at 0.3 eV, the lowest energy that is looked at, so no onset is given. A clear window, in which it stays under 1 just above the plasmon, is looked for only where the plasmon lies under 5 eV.", "The absorption of a small sphere of it in water has no strong, clear peak between 0.5 and 5 eV, but rises to 37 μm² per μm³ by 5 eV. The sphere's plasmon needs ε₁ near −3.5 and a small ε₂.", "From 0.48 eV to 1.34 eV, ε₁ is negative for one polarisation and positive for another, and that is the widest of several such stretches. But to count as hyperbolic it has to be larger in size than ε₂ in both, and no such range is 0.05 eV wide. Within that stretch it comes nearest at 1.04 eV, where ε is −15 + 20i across c and 16 + 7.6i along c."]}, "run_times": {"this_property": ["r²SCAN single point with independent-particle optics (6 atoms, 486 k-points, 73 bands, k·p interpolation between the k-points): 38 s on 4 vCPUs (AMD EPYC)."]}}